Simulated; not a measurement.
{"formula": "ScMg2Sb", "space_group": "P4/mmm", "property": "orbital make-up of the electronic states", "method": {"name": "r²SCAN, with Löwdin's projections of the states", "program": "our DFT code", "known_error": "In our tests on 61 crystals, our DFT code and VASP agreed within 0.05 eV on a centre and 1 point on a share nine times in ten, but another choice of orbitals often changes a share by 10 to 60% of itself, and typically moves a centre by 0.1 eV, or by 0.3 for an early metal's d and 0.7 for a metal's p."}, "notes": ["Our DFT code projects the states on free atoms' orbitals, made orthogonal by Löwdin's method, and our own script averages over energy, so counts and shares are approximate.", "A shell's centre is the mean energy of the middle 80% of its filled states, over all its element's atoms, and its marks are the means around their 10% and 90% points. Its count includes its share of the bonds, so a formally empty shell has one too.", "Energies are from the Fermi level, and states are counted down to −17 eV. A shell may have gaps between its marks, so its centre is a mean and needn't be a level. Weight in a distant band can pull a mark far out, and the centre too.", "Densities of states are of both spins, and are converged to about 5%, except beside narrow peaks and in dips. Those at the Fermi level are averaged over about 0.1 eV, so beside a steep edge they take in its tail.", "The rest of the states lies in shells that aren't named, such as most elements' outer s, or in no orbital, as between the atoms. Most metals' empty p shells aren't projected on, so their neighbours' counts and shares take in part of that weight.", "The d shell of Sc is wide enough to take in part of the neighbours' states, so its weight in the filled states and at the Fermi level can be too high.", "These states are calculated without spin–orbit coupling, which would split Sb 5p."], "caution": "The crystal's structure or ground state is in some doubt; see the notes after the results.", "values": {"filled_shells": {"Sc 3d": {"electrons_per_atom": 2.3, "centre_eV": -1.72, "lower_mark_eV": -4.9, "upper_mark_eV": -0.2}, "Sb 5s": {"electrons_per_atom": 1.7, "centre_eV": -10.54, "lower_mark_eV": -11.1, "upper_mark_eV": -7.1}, "Sb 5p": {"electrons_per_atom": 4.4, "centre_eV": -3.92, "lower_mark_eV": -5.8, "upper_mark_eV": -2.1}}, "states_at_the_fermi_level_per_eV_per_atom": 0.52, "mean_states_per_eV_per_atom_in_ranges_from_the_fermi_level": {"−1.5 to 0 eV": 0.33, "−0.3 to 0 eV": 0.49, "0 to 0.3 eV": 0.53, "0 to 1.5 eV": 0.76}, "shares_at_the_fermi_level_percent": {"Sc 3d": 60, "Sb 5p": 7, "Sb 5s": 2, "the rest": 32}, "states_at_the_fermi_level_per_eV_per_atom_of_its_element": {"Sc 3d": 1.24, "Sb 5s": 0.041, "Sb 5p": 0.14}}, "structure": {"cell": {"a": 4.371, "c": 4.538}, "sites": [["Sc", "1a", 0, 0, 0], ["Mg", "2e", 0, 0.5, 0.5], ["Sb", "1c", 0.5, 0.5, 0]], "relaxed_in": "r²SCAN", "starting_structure": "a calculated one from the Alexandria database"}, "ground_state": {"method": "r²SCAN", "program": "our DFT code", "energy_above_hull_meV_per_atom": 148, "magnetic_order": "antiferromagnetic", "kind_of_order_is_decided_in_this_method": false}, "notes_on_the_results": {"notes": ["Within 1.5 eV of the Fermi level the density of states, per eV and atom and averaged over about 0.1 eV, is highest (1.20) at the upper end of that range. Within 1.5 eV of the Fermi level it is lowest (0.23) at −1.25 eV.", "The remaining notes are on the crystal's structure and ground state.", "The magnetic order is undecided, since the lowest states are too close to rank with confidence. Only some starts reach its moments, and DFT often gives such a metal moments that the real one lacks, so this one's may not be real."]}, "run_times": {"this_property": ["Our DFT code, r²SCAN single point with density of states (8 atoms, 288 k-points, 1,815-point k-mesh for the density of states, spin-polarised): 44 s on 16 vCPUs (Intel Xeon)."]}}